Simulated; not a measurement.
{"formula": "Pd2ZnAl3", "space_group": "P4/mmm", "property": "Bader charges", "method": {"name": "r²SCAN, with Bader's analysis of the density", "program": "our DFT code", "known_error": "In our tests on over 100 crystals, our DFT code's and VASP's mean charges of an element differed by 0.01 e in the median, and by about 0.3 e at most, in perchlorates, where our DFT code's match a calculation with all the electrons."}, "notes": ["Sites are numbered by element in the order of the structure's list, and are given only where an element's atoms differ by 0.05 e or more.", "A Bader charge is not an oxidation state: in a salt it's usually smaller, and in an alloy it also counts how the atoms share the space.", "Our own script averages the atoms' charges, and gives any maximum of the density on a bond between two like atoms of a non-metal or metalloid to those atoms.", "Electrons between the atoms, as in an electride, count as an atom's unless the density has a maximum there."], "values": {"mean_charges_e": {"Pd": -1.88, "Zn": -0.62, "Al": 1.46}, "charges_of_unlike_sites_e": {"Al1": 1.65, "Al2": 1.36}, "mean_basin_volumes_Å3": {"Pd": 22.5, "Zn": 16.3, "Al": 8.4}}, "structure": {"cell": {"a": 3.187, "c": 8.525}, "sites": [["Pd", "2g", 0, 0, 0.326], ["Zn", "1a", 0, 0, 0], ["Al", "1d", 0.5, 0.5, 0.5], ["Al", "2h", 0.5, 0.5, 0.1691]], "relaxed_in": "r²SCAN", "starting_structure": "a calculated one from the Alexandria database"}, "ground_state": {"method": "r²SCAN", "program": "our DFT code", "energy_above_hull_meV_per_atom": 83, "magnetic_order": "none"}, "run_times": {"this_property": ["Our DFT code, r²SCAN single point with Bader charges (6 atoms, 968 k-points): 14 s on 4 vCPUs (AMD EPYC)."]}}